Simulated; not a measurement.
{"formula": "Na6GeI8", "space_group": "Fm-3m", "property": "refractive index and optical absorption", "method": {"name": "r²SCAN+rVV10 by independent particles, moved to HSE06's gap, without excitons, local fields, phonons or spin–orbit coupling", "program": "dft", "known_error": "In our tests on 54 crystals with direct gaps over 1.2 eV, it missed the refractive index measured below the gap by 3% on average, while Abbe numbers were about a quarter too high, and absorption near the edge was often only half the measured."}, "notes": ["The onsets share the error of HSE06's gap. In our tests on 31 oxides and halides of Zn, Cd, Ga, In, Ge, Sn or Sb, HSE06's gap was nearly always narrower than the measured one, by 0.55 eV on average.", "The remaining notes are on the crystal's structure and ground state.", "The gap of a halide in r²SCAN+rVV10 is typically 25 to 35% too narrow, by our tests."], "caution": "Some of these results are doubtful; see the notes after them.", "structure": {"cell": {"a": 12.7}, "sites": [["Na", "24d", 0, 0.25, 0.25], ["Ge", "4a", 0, 0, 0], ["I", "8c", 0.25, 0.25, 0.25], ["I", "24e", 0.2397, 0, 0]], "relaxed_in": "r²SCAN+rVV10", "starting_structure": "a calculated one from the Alexandria database"}, "values": {"refractive_index_at_long_wavelengths": 2.01, "electronic_permittivity": 4.06, "refractive_index_at_589_nm": 2.11, "abbe_number": 14, "onset_of_direct_absorption_at_1_per_μm_eV": 3.79, "onset_above_band_gap_eV": 0.19, "onset_of_direct_absorption_at_10_per_μm_eV": 3.87, "direct_absorption_at_589_nm_per_μm": 0, "efficiency_of_an_ideal_solar_cell_0.5_μm_thick_by_direct_absorption_percent": 0.3}, "ground_state": {"method": "r²SCAN+rVV10", "program": "dft", "energy_above_hull_meV_per_atom": 7, "magnetic_order": "none"}, "notes_on_the_results": {"notes": ["Every transition is moved up by 0.50 eV, which makes the least direct gap 3.79 eV, as in HSE06. The band gap in HSE06 is 3.60 eV, and without phonons nothing is absorbed between the two.", "The transition across r²SCAN+rVV10's least direct gap, at L, is allowed: its Kane energy 2|p|²/m is 1.83 eV, as a mean over polarisations.", "Up to 11 eV, the mean ε₂, smoothed by 0.1 eV, has peaks of 5.5 at 5.0 eV, 8.0 at 7.5 eV and 5.8 at 8.7 eV.", "Spin–orbit coupling, which is left out, narrows the least direct gap by 0.13 eV, and may move the onsets by as much."]}, "run_times": {"this_property": ["HSE06 single point with band energies (15 atoms, 16 k-points, bands at 2 k-points): 26 s on 16 vCPUs (Intel Xeon).", "r²SCAN+rVV10 single point with independent-particle optics (15 atoms, 4×4×4 k-mesh, 190 bands, k·p interpolation between the k-points): 72 s on 4 vCPUs (Intel Xeon).", "r²SCAN+rVV10 single point with independent-particle optics (15 atoms, 4×4×4 k-mesh, 1 k-point for the optics, 36 empty bands): 34 s on 4 vCPUs (Intel Xeon).", "Together these used 14 vCPU-minutes."]}}